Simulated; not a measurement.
{"material": "amorphous SiO₂/largely crystalline HfO₂ with an oxide layer of 50% Al and 50% Ti, at 3.6×10¹⁴ cations/cm²", "family": "thinner and thicker dipole layers between amorphous silica and largely crystalline hafnia", "design": {"dopant": "Al", "codopant": "Ti", "share": 50, "cations": 4}, "added_cations_1e14_per_cm2": {"Al": 1.81, "Ti": 1.81}, "method": "Learned potentials made this structure. NEP89 quenched the two films, and PET-MAD relaxed them, and then, with every mass set to 25 u, melted the middle of the stack at 5000 K, held it at 3200 K for 4.5 ps, cooled it to 1400 K in 9 ps and then to 100 K, and relaxed it. r²SCAN at 500 eV (PAW, Γ point, dipole correction) then relaxed it for up to 12 steps, towards 0.12 eV/Å. Atoms tagged 0 stayed where the potentials put them, and those tagged 2 moved as one body. The undoped stacks' and crystalline oxides' values were calculated beforehand in the DFT code, with the same PAW files. A threshold shift is the vacuum step of a blank, which is the same stack with a layer of HfO₂, less this stack's. The blank's layer has as many cations as this one. What HSE06 adds to the blank is taken from a blank with eight. No cell was tested for whether bonds still join the silica to the hafnia.", "check_against_measurements": "At this dose the method failed its check. With La, Al and Y, mean shifts from the blank were 0.165 V off, where predicting no shift gives 0.166, though the three came out in the measured order. From the stack with no layer, which wasn't the check's zero, they were 0.05 V off. The measured values were interpolated or scaled from other doses, and the other elements and quantities are unchecked at this one. Measured with Al alone, in other stacks: +40 mV for each 10¹⁴/cm² (Suarez-Segovia et al., IEEE Electron Device Letters), and +0.12 V for 0.56 nm of its oxide (Zheng et al., IEEE Transactions on Electron Devices, 2022). Measured with Ti alone, in other stacks: about +0.25 V for 1 nm of its oxide (Maeng et al., Applied Physics Letters 96, 082905, 2010).", "limits": "There is no silicon channel, gate metal or fixed charge, and the layer was put at the interface by hand. The potentials have no explicit long-range electrostatics. PET-MAD's energies favour large dipoles more than r²SCAN's do, so it probably exaggerates differences between layers. The slab's free faces can set its gap. The melt's height is fixed by an assumed volume for each oxide, which the added thickness mostly repeats.", "note": "This is one small glass. Its step scatters from glass to glass by 0.6 to 1.2 V, depending on the layer, so only the mean of many is a prediction. A state's shares are as the DFT code divides it among the atoms, and another division would give other shares.", "zero_of_the_shifts": "The blank only adds HfO₂ to HfO₂, which should shift nothing, yet its vacuum step lies 0.21 ± 0.05 V from that of the stack with no layer, for an unknown cause. So the zero of these shifts is unsure by about that much, and those from the blank were mostly more negative than the measured ones.", "threshold_shift_of_all_cells_V": {"mean": 0.027, "standard_error": 0.071, "cells": 127, "mean_from_the_stack_with_no_layer": 0.244}, "r2SCAN": {"vacuum_step_hafnia_less_silica_eV": -1.977, "slab_gap_eV": 3.206, "highest_filled_state_shares": {"Si": 0.03, "O": 0.95, "Hf": 0.02, "Ti": 0.01, "Al": 0.0}, "lowest_empty_state_shares": {"Si": 0.0, "O": 0.19, "Hf": 0.05, "Ti": 0.75, "Al": 0.0}, "threshold_shift_V": 0.038, "largest_force_left_eV_per_angstrom": 0.715, "dopants": {"Al": {"effective_coordination_number": 4.42, "oxygen_bond_angstrom": 1.813, "share_of_its_oxygens_on_Si": 0.22, "share_of_its_oxygens_on_Hf": 0.89}, "Ti": {"effective_coordination_number": 3.93, "oxygen_bond_angstrom": 1.878, "share_of_its_oxygens_on_Si": 0.0, "share_of_its_oxygens_on_Hf": 1.0}}, "Si_O_Si_bridges": 43, "oxygens_on_one_Si": 10, "O_O_bonds": 0}, "structure_from_the_learned_potentials": {"cell_angstrom": [10.5, 10.5, 28.0], "elements": "Si O O Si O O O O O O O O O O Si O O O O Si O Si O Si O O O Si O O Si O Si Si O O O O O Si O O Si Si Si Si Si O O O O O O Si Si O O O Si Si Si Si O O O O O O Si Si O O O O O Hf O O Hf Hf O O O Hf Hf O Hf O Hf O O Hf O O O O O O O O O O Hf Hf O Hf O Hf Hf Hf O O Hf O O O O O O O O Hf O O O O O O Hf O O Hf O Hf Hf O Hf O Hf Hf Hf O O O O Ti O O O O O O Ti Al Al", "tags": "01100000110010110111111101010010011001101110101111100110110000110000011012222112121222122211122222122121112111112111221112112121122211112221212211111111111", "positions_angstrom": [[5.218, 5.362, 8.165], [1.753, 5.489, 14.487], [9.064, 4.117, 10.091], [4.324, 3.213, 6.276], [1.137, 1.319, 6.092], [6.629, 0.207, 6.295], [0.399, 10.289, 8.246], [4.559, 6.758, 7.606], [6.048, 6.226, 12.1], [9.648, 2.923, 12.554], [2.836, 3.386, 5.634], [2.194, 7.564, 6.822], [0.97, 8.537, 10.183], [7.838, 1.337, 8.412], [1.605, 3.133, 9.538], [10.075, 6.492, 10.463], [4.456, 1.588, 6.405], [9.014, 9.31, 9.814], [6.696, 10.218, 10.255], [8.808, 9.156, 13.255], [5.315, 5.63, 9.742], [4.507, 9.637, 9.694], [3.924, 0.286, 10.676], [3.752, 3.258, 13.498], [0.028, 6.51, 5.674], [8.867, 0.237, 13.591], [10.154, 7.907, 7.827], [0.428, 7.6, 11.41], [5.563, 3.87, 5.4], [4.366, 4.037, 7.699], [9.485, 2.784, 10.943], [4.326, 9.26, 6.454], [7.028, 4.199, 6.102], [10.035, 5.228, 9.377], [1.613, 7.077, 12.405], [3.38, 8.829, 8.818], [7.637, 2.713, 6.31], [4.953, 8.295, 10.601], [4.405, 2.274, 12.379], [1.472, 2.885, 6.371], [0.767, 7.904, 14.886], [10.052, 8.548, 12.376], [5.819, 6.892, 10.661], [0.607, 7.782, 6.504], [1.857, 7.01, 14.052], [0.201, 0.11, 6.625], [7.662, 8.932, 10.593], [4.574, 4.665, 13.547], [8.196, 1.751, 10.921], [4.064, 2.65, 15.063], [7.21, 7.483, 10.019], [1.792, 2.91, 7.962], [9.182, 0.542, 6.314], [6.146, 5.08, 13.284], [7.047, 1.265, 9.834], [9.522, 5.233, 7.723], [3.038, 2.774, 10.194], [0.393, 2.286, 10.26], [10.381, 8.952, 9.059], [7.81, 1.194, 6.81], [5.103, 0.162, 6.846], [3.623, 8.076, 7.393], [1.08, 4.687, 9.552], [5.717, 2.157, 10.116], [5.194, 0.178, 8.454], [0.514, 9.245, 5.79], [6.644, 5.122, 7.397], [0.252, 3.848, 5.898], [9.777, 5.136, 6.136], [4.249, 1.882, 10.828], [3.266, 7.613, 14.657], [8.309, 4.967, 5.414], [7.406, 1.779, 18.49], [5.408, 8.477, 20.775], [5.409, 5.758, 20.591], [1.911, 7.013, 22.172], [1.91, 5.759, 20.591], [5.114, 2.184, 17.383], [8.933, 5.771, 18.36], [5.406, 1.757, 22.164], [7.06, 9.706, 18.996], [3.656, 0.464, 22.529], [3.717, 10.17, 18.786], [7.157, 9.595, 21.061], [0.158, 4.35, 21.078], [1.905, 3.232, 20.782], [10.354, 8.17, 16.561], [7.154, 2.904, 22.598], [8.905, 1.757, 22.166], [8.908, 3.236, 20.785], [5.414, 4.749, 16.932], [3.573, 8.537, 16.331], [7.245, 2.367, 15.51], [7.157, 8.159, 22.594], [1.901, 0.509, 20.577], [8.912, 5.763, 20.597], [8.904, 0.51, 20.578], [1.91, 8.479, 20.774], [0.197, 4.557, 18.976], [0.155, 2.904, 22.6], [5.406, 0.506, 20.576], [1.727, 9.332, 16.991], [3.658, 4.347, 21.071], [1.778, 0.319, 18.357], [7.318, 7.111, 18.361], [5.411, 6.151, 18.375], [3.659, 8.161, 22.593], [0.381, 3.301, 17.255], [3.647, 3.588, 16.968], [0.453, 4.122, 13.786], [3.298, 6.996, 18.048], [3.688, 4.589, 18.914], [5.408, 7.011, 22.173], [6.934, 3.69, 12.938], [8.735, 9.316, 17.115], [10.388, 1.477, 17.911], [7.154, 0.463, 22.533], [3.661, 5.716, 22.546], [4.04, 10.296, 15.583], [8.587, 8.228, 14.571], [0.399, 6.961, 18.162], [3.659, 9.596, 21.057], [7.09, 4.677, 18.926], [1.928, 4.724, 17.041], [7.159, 5.716, 22.551], [6.87, 5.793, 14.547], [8.909, 8.482, 20.783], [0.119, 9.766, 19.016], [7.01, 3.337, 17.244], [5.408, 3.231, 20.779], [0.166, 5.716, 22.554], [1.904, 1.757, 22.165], [9.086, 6.557, 16.443], [5.562, 0.589, 18.484], [8.89, 0.316, 18.493], [0.141, 3.048, 15.368], [0.16, 9.597, 21.059], [0.153, 0.462, 22.534], [8.911, 7.014, 22.179], [7.797, 1.998, 13.585], [7.157, 4.35, 21.076], [6.276, 10.341, 16.754], [3.656, 2.905, 22.594], [0.163, 8.16, 22.593], [9.588, 5.529, 13.767], [1.94, 5.884, 18.542], [7.598, 8.879, 12.194], [8.903, 4.049, 17.234], [6.142, 0.813, 13.823], [2.293, 2.169, 17.609], [5.405, 7.883, 17.084], [2.201, 3.301, 13.156], [5.378, 1.007, 15.37], [7.007, 8.688, 17.418], [8.479, 6.446, 14.702]]}, "structure_after_r2SCAN": {"cell_angstrom": [10.5, 10.5, 28.0], "elements": "Si O O Si O O O O O O O O O O Si O O O O Si O Si O Si O O O Si O O Si O Si Si O O O O O Si O O Si Si Si Si Si O O O O O O Si Si O O O Si Si Si Si O O O O O O Si Si O O O O O Hf O O Hf Hf O O O Hf Hf O Hf O Hf O O Hf O O O O O O O O O O Hf Hf O Hf O Hf Hf Hf O O Hf O O O O O O O O Hf O O O O O O Hf O O Hf O Hf Hf O Hf O Hf Hf Hf O O O O Ti O O O O O O Ti Al Al", "tags": "01100000110010110111111101010010011001101110101111100110110000110000011012222112121222122211122222122121112111112111221112112121122211112221212211111111111", "positions_angstrom": [[5.218, 5.362, 8.165], [2.004, 5.306, 14.418], [9.002, 4.104, 10.011], [4.324, 3.213, 6.276], [1.137, 1.319, 6.092], [6.629, 0.207, 6.295], [0.399, 10.289, 8.246], [4.559, 6.758, 7.606], [6.192, 6.337, 12.004], [9.606, 2.982, 12.435], [2.836, 3.386, 5.634], [2.194, 7.564, 6.822], [0.996, 8.448, 10.122], [7.838, 1.337, 8.412], [1.569, 3.126, 9.522], [9.998, 6.484, 10.447], [4.456, 1.588, 6.405], [9.038, 9.358, 9.815], [6.688, 10.228, 10.263], [8.938, 9.261, 13.104], [5.321, 5.632, 9.741], [4.498, 9.646, 9.675], [3.907, 0.281, 10.661], [3.598, 3.462, 13.175], [0.028, 6.51, 5.674], [8.899, 0.322, 13.476], [10.154, 7.907, 7.827], [0.428, 7.548, 11.362], [5.563, 3.87, 5.4], [4.366, 4.037, 7.699], [9.436, 2.775, 10.841], [4.326, 9.26, 6.454], [7.028, 4.199, 6.102], [9.995, 5.224, 9.352], [1.541, 6.878, 12.356], [3.38, 8.829, 8.818], [7.637, 2.713, 6.31], [4.964, 8.318, 10.581], [4.326, 2.306, 12.291], [1.472, 2.885, 6.371], [1.165, 7.754, 15.083], [10.231, 8.668, 12.311], [5.841, 6.937, 10.571], [0.607, 7.782, 6.504], [2.029, 6.845, 13.949], [0.201, 0.11, 6.625], [7.667, 8.949, 10.527], [4.572, 4.768, 13.229], [8.142, 1.752, 10.902], [3.689, 2.857, 14.73], [7.196, 7.546, 9.874], [1.792, 2.91, 7.962], [9.182, 0.542, 6.314], [6.167, 5.12, 13.088], [7.007, 1.263, 9.798], [9.522, 5.233, 7.723], [3.02, 2.754, 10.109], [0.336, 2.254, 10.182], [10.381, 8.952, 9.059], [7.81, 1.194, 6.81], [5.103, 0.162, 6.846], [3.623, 8.076, 7.393], [1.033, 4.678, 9.584], [5.686, 2.166, 10.056], [5.194, 0.178, 8.454], [0.514, 9.245, 5.79], [6.644, 5.122, 7.397], [0.252, 3.848, 5.898], [9.777, 5.136, 6.136], [4.216, 1.878, 10.747], [3.448, 7.585, 14.244], [8.309, 4.967, 5.414], [6.93, 2.017, 18.114], [4.954, 8.77, 20.382], [4.956, 6.052, 20.198], [1.458, 7.306, 21.779], [1.457, 6.052, 20.198], [4.614, 2.481, 17.068], [8.457, 5.969, 18.009], [4.952, 2.05, 21.771], [6.6, 9.946, 18.604], [3.203, 0.758, 22.136], [3.249, 10.474, 18.428], [6.704, 9.888, 20.668], [-0.295, 4.643, 20.685], [1.452, 3.526, 20.389], [10.108, 8.42, 16.288], [6.701, 3.198, 22.205], [8.451, 2.051, 21.774], [8.454, 3.529, 20.392], [4.938, 5.03, 16.505], [3.054, 8.689, 15.852], [6.867, 2.499, 15.202], [6.704, 8.452, 22.201], [1.448, 0.802, 20.184], [8.458, 6.057, 20.204], [8.451, 0.804, 20.185], [1.456, 8.773, 20.381], [-0.291, 4.839, 18.619], [-0.298, 3.197, 22.207], [4.953, 0.8, 20.184], [1.281, 9.749, 16.573], [3.204, 4.64, 20.678], [1.33, 0.65, 17.978], [6.874, 7.312, 17.855], [4.909, 6.415, 17.958], [3.206, 8.454, 22.2], [-0.094, 3.562, 16.927], [3.157, 3.905, 16.499], [0.424, 4.257, 13.456], [2.838, 7.266, 17.614], [3.282, 4.89, 18.522], [4.955, 7.304, 21.78], [6.933, 3.739, 12.7], [8.335, 9.467, 16.782], [9.914, 1.727, 17.5], [6.701, 0.756, 22.14], [3.208, 6.009, 22.152], [3.708, 10.417, 15.098], [8.838, 8.31, 14.434], [0.007, 7.338, 17.977], [3.205, 9.889, 20.664], [6.62, 4.922, 18.537], [1.408, 5.006, 16.785], [6.705, 6.009, 22.158], [6.926, 5.764, 14.38], [8.455, 8.775, 20.39], [-0.324, 10.06, 18.63], [6.51, 3.569, 16.873], [4.955, 3.525, 20.386], [-0.288, 6.01, 22.161], [1.451, 2.05, 21.772], [9.013, 6.637, 16.173], [5.09, 0.851, 18.082], [8.43, 0.551, 18.084], [-0.08, 3.268, 15.023], [-0.294, 9.891, 20.666], [-0.3, 0.756, 22.141], [8.457, 7.308, 21.786], [7.688, 2.03, 13.401], [6.704, 4.643, 20.683], [5.909, 10.611, 16.36], [3.202, 3.198, 22.201], [-0.291, 8.454, 22.2], [9.709, 5.782, 13.464], [1.473, 6.19, 18.203], [7.716, 8.829, 12.126], [8.428, 4.23, 16.877], [6.093, 0.791, 13.502], [1.832, 2.483, 17.233], [4.904, 8.222, 16.763], [2.117, 3.574, 12.569], [5.074, 1.099, 14.913], [6.561, 8.927, 17.049], [8.505, 6.499, 14.466]]}, "run_times": ["melt and quench of 2 cells with the learned potential PET-MAD, 64 runs (155 atoms): 1,878 to 4,129 s each on 4 vCPUs (AMD EPYC, Intel Xeon).", "r²SCAN relaxation, 128 runs (155 atoms): 105 to 705 s each on 16 vCPUs (AMD EPYC, Intel Xeon).", "HSE06 single point, 4 runs (155 atoms): 358 to 824 s each on 16 vCPUs (AMD EPYC, Intel Xeon)."]}